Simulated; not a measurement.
{"formula": "YCuSnTe3", "space_group": "P2_1/m", "property": "relaxed structure and formation energy", "method": {"name": "r²SCAN+rVV10", "program": "our DFT code"}, "notes": ["A learned potential took the relaxation's first steps, and DFT finished it. No distortion of lower symmetry was looked for, except any that an order of spins or orbitals brings, so the crystal may be unstable against one.", "The values with spin–orbit coupling rest on a further run, with no atom moved. All the others leave it out. In our tests on six compounds, our DFT code and VASP differed by 0.01 eV per atom on average in the coupling's effect on the formation energy.", "The hull is built from a list of measured and predicted phases of these elements, in the same method. Most of those were relaxed by a learned potential and then loosely by DFT, which in a few left the potential's cell as it was.", "In our tests the cohesive energies of 22 transition metals missed by 0.4 eV per atom on average, and a compound carries its elements' errors in proportion.", "A label such as Te1 counts that element's sites, in the structure's order.", "The formation energy is relative to hcp Y (ferromagnetic in r²SCAN+rVV10, unlike the real metal; the moments lower that metal by about 40 meV per Y atom), fcc Cu, grey Sn and trigonal Te.", "Our list of phases has no other structure of this formula, so none was compared.", "r²SCAN+rVV10 puts Cu's and Ag's filled d levels too high, so such a compound's gap is typically 0.6 to 1.1 eV too narrow, and can close."], "values": {"formation_energy_eV_per_atom": -0.752, "energy_above_hull_meV_per_atom": 63, "cohesive_energy_eV_per_atom": 3.99, "band_gap_eV": 0.71, "gap_is_direct": false, "least_direct_gap_eV": 0.96, "density_g_per_cm3": 6.2, "volume_Å3_per_atom": 29.17, "magnetic_order": "none", "formation_energy_with_spin_orbit_eV_per_atom": -0.741, "band_gap_with_spin_orbit_eV": 0.63, "least_direct_gap_with_spin_orbit_eV": 0.94, "dimensions_of_bonding": 3, "is_polar": false, "nearest_neighbours_Å": {"Cu–Te": 2.63, "Y–Te": 3.01, "Sn–Te": 3.22}, "neighbours": {"Y": "6 Te at 3.01 to 3.10 Å [YTe₆ octahedron, angles 86 to 94°]", "Cu": "4 Te (1 at 2.63, 2 at 2.69 and 1 at 2.71 Å), 2 Cu at 2.70 Å and 1 Sn at 3.55 Å [CuTe₄ tetrahedron, angles 95 to 119°]", "Sn": "7 Te at 3.22 to 3.46 Å and 1 Cu at 3.55 Å", "Te1": "3 Y (2 at 3.06 and 1 at 3.10 Å) and 2 Sn at 3.23 Å", "Te2": "3 Cu (1 at 2.63 and 2 at 2.69 Å), 1 Y at 3.01 Å and 2 Sn at 3.25 Å", "Te3": "1 Cu at 2.71 Å, 2 Y at 3.05 Å and 3 Sn (2 at 3.22 and 1 at 3.46 Å)"}, "shortest_distances_of_other_pairs_Å": {"Y–Cu": 3.59}, "lowest_mixture_of_other_formulas": [{"formula": "Y2Te3", "space_group": "Fddd", "share_of_atoms": 0.417, "formation_energy_eV_per_atom": -1.685, "structure_is_from": "the Materials Project"}, {"formula": "SnTe", "space_group": "Fm-3m", "share_of_atoms": 0.267, "formation_energy_eV_per_atom": -0.283, "structure_is_from": "the Materials Project"}, {"formula": "Cu5Sn2Te7", "space_group": "C2", "share_of_atoms": 0.233, "formation_energy_eV_per_atom": -0.16, "structure_is_from": "the Materials Project"}, {"formula": "Cu", "share_of_atoms": 0.083}], "energy_above_that_mixture_meV_per_atom": 63}, "structure": {"cell": {"a": 8.991, "b": 4.229, "c": 9.496, "beta": 104.17}, "sites": [["Y", "2e", 0.1744, 0.25, 0.169], ["Cu", "2e", 0.5739, 0.25, 0.5733], ["Sn", "2e", 0.684, 0.25, 0.2384], ["Te", "2e", 0.0722, 0.25, 0.8327], ["Te", "2e", 0.2722, 0.25, 0.4954], ["Te", "2e", 0.5921, 0.25, 0.8628]], "relaxed_in": "r²SCAN+rVV10", "before_relaxation": {"source": "a calculated one from the Alexandria database", "space_group": "P2_1/m", "cell": {"a": 9.095, "b": 4.263, "c": 9.583, "beta": 104.39}, "sites": [["Y", "2e", 0.1747, 0.25, 0.17], ["Cu", "2e", 0.575, 0.25, 0.5729], ["Sn", "2e", 0.683, 0.25, 0.2357], ["Te", "2e", 0.0717, 0.25, 0.8343], ["Te", "2e", 0.2727, 0.25, 0.4964], ["Te", "2e", 0.5931, 0.25, 0.8639]]}}, "notes_on_the_results": {"notes": ["Through its 6 Te, Y shares edges with 4 Y, 2 Cu and 4 Sn, and corners with 1 Cu and 6 Sn. Through its 4 Te, Cu shares edges with 2 Y, 2 Cu and 3 Sn, and corners with 1 Y, 2 Cu (Cu–Te–Cu 103°) and 3 Sn. Through its 7 Te, Sn shares faces with 2 Sn, edges with 4 Y, 3 Cu and 2 Sn, and corners with 6 Y and 3 Cu.", "No moments survive from a start with parallel spins.", "The band gap is indirect, from a point near k = (0.36, 0.06, −0.48) to the zone-boundary point k = (0, 0.5, 0). The least direct gap lies at a point near k = (0.02, 0, 0.18). Here k is in the reciprocal axes of the conventional cell."], "on_the_method": {"known_error": "On compounds with a large volume per atom in our tests, it missed measured formation enthalpies by 0.06 eV per atom and volumes by 1.7% on average. Its competing phases and elements may have used any of our builds. Put on one zero, their energies agreed within 0.13 meV per atom in nine of ten, but about one magnetic run in fifty ended in another state."}}, "run_times": {"relaxation_and_ground_state": ["The learned potential PET-MAD, first guess at the structure, which DFT may not use (12 atoms): 9 s on 4 vCPUs (Intel Xeon).", "Our DFT code, r²SCAN+rVV10 single point, 2 runs (12 atoms): 13 s (36 k-points) and 21 s (24 k-points, spin-polarised) on 4 vCPUs (Intel Xeon).", "Our DFT code, r²SCAN+rVV10 single point (12 atoms, 128 k-points): 10 s on 16 vCPUs (AMD EPYC).", "Our DFT code, r²SCAN+rVV10 relaxation, 2 runs (12 atoms): 13 s (120 k-points, 2 steps) and 16 s (48 k-points, 9 steps) on 16 vCPUs (AMD EPYC).", "Our DFT code, r²SCAN+rVV10 single point with band energies, 4 runs (12 atoms, 72 k-points): from 8 s (bands at 64 k-points) to 11 s (bands at 20 k-points) on 16 vCPUs, summing to 38 s.", "Our DFT code, r²SCAN+rVV10+SOC single point with band energies (12 atoms, 36 k-points, bands at 14 k-points): 13 s on 16 vCPUs (AMD EPYC).", "Together these used 27 vCPU-minutes."]}}